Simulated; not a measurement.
{"formula": "La4Sb3O4", "space_group": "Amm2", "property": "orbital make-up of the electronic states", "method": {"name": "r²SCAN, with Löwdin's projections of the states", "program": "our DFT code", "known_error": "In our tests on 61 crystals, our DFT code and VASP agreed within 0.05 eV on a centre and 1 point on a share nine times in ten, but another choice of orbitals often changes a share by 10 to 60% of itself, and typically moves a centre by 0.1 eV, or by 0.3 for an early metal's d and 0.7 for a metal's p."}, "notes": ["Our DFT code projects the states on free atoms' orbitals, made orthogonal by Löwdin's method, and our own script averages over energy, so counts and shares are approximate.", "A shell's centre is the mean energy of the middle 80% of its filled states, over all its element's atoms, and its marks are the means around their 10% and 90% points. Its count includes its share of the bonds, so a formally empty shell has one too.", "What a shell has below the lowest energy that is counted, as in the 2s bands of N, O and F, is left out, so its count can be short.", "Energies are from the Fermi level, and states are counted down to −12 eV, or −17 for Sb 5s. A shell may have gaps between its marks, so its centre is a mean and needn't be a level. Weight in a distant band can pull a mark far out, and the centre too.", "Densities of states are of both spins, and are converged to about 5%, except beside narrow peaks and in dips. Those at the Fermi level are averaged over about 0.1 eV, so beside a steep edge they take in its tail.", "The rest of the states lies in shells that aren't named, such as most elements' outer s, or in no orbital, as between the atoms. Most metals' empty p shells aren't projected on, so their neighbours' counts and shares take in part of that weight.", "The d shell of La is wide enough to take in part of the neighbours' states, so its weight in the filled states and at the Fermi level can be too high.", "The f shell of La is empty in the free atom, so its count is mixed in from other states, and its weight in the filled states and at the Fermi level depends much on the projection.", "These states are calculated without spin–orbit coupling, which would split Sb 5p."], "values": {"filled_shells": {"La 5d": {"electrons_per_atom": 1.4, "centre_eV": -3.84, "lower_mark_eV": -6.0, "upper_mark_eV": -1.1}, "La 4f": {"electrons_per_atom": 0.2, "centre_eV": -3.13, "lower_mark_eV": -4.5, "upper_mark_eV": -0.8}, "Sb 5s": {"electrons_per_atom": 1.7, "centre_eV": -8.97, "lower_mark_eV": -10.7, "upper_mark_eV": -5.2}, "Sb 5p": {"electrons_per_atom": 3.6, "centre_eV": -2.09, "lower_mark_eV": -5.3, "upper_mark_eV": -0.6}, "O 2p": {"electrons_per_atom": 4.7, "centre_eV": -4.03, "lower_mark_eV": -4.6, "upper_mark_eV": -3.1}}, "states_at_the_fermi_level_per_eV_per_atom": 0.13, "mean_states_per_eV_per_atom_in_ranges_from_the_fermi_level": {"−1.5 to 0 eV": 0.34, "−0.3 to 0 eV": 0.14, "0 to 0.3 eV": 0.12, "0 to 1.5 eV": 0.14}, "shares_at_the_fermi_level_percent": {"Sb 5p": 72, "La 5d": 15, "La 4f": 5, "O 2p": 3, "Sb 5s": 2, "the rest": 3}, "states_at_the_fermi_level_per_eV_per_atom_of_its_element": {"La 5d": 0.053, "La 4f": 0.018, "Sb 5s": 0.011, "Sb 5p": 0.34, "O 2p": 0.009}}, "structure": {"cell": {"a": 8.481, "b": 4.175, "c": 14.655}, "sites": [["La", "2a", 0, 0, 0], ["La", "2b", 0.5, 0, 0.0155], ["La", "4c", 0.2404, 0, 0.6651], ["Sb", "2a", 0, 0, 0.2974], ["Sb", "4c", 0.3137, 0, 0.3586], ["O", "2a", 0, 0, 0.5766], ["O", "2b", 0.5, 0, 0.6017], ["O", "4c", 0.2453, 0, 0.0854]], "relaxed_in": "r²SCAN", "starting_structure": "a calculated one, made by putting other elements into a structure from the Materials Project or the Crystallography Open Database and relaxing it with the learned potential PET-OMat"}, "ground_state": {"method": "r²SCAN", "program": "our DFT code", "energy_above_hull_meV_per_atom": 8, "magnetic_order": "none"}, "notes_on_the_results": {"notes": ["Within 1.5 eV of the Fermi level the density of states, per eV and atom and averaged over about 0.1 eV, is highest (0.50) at −0.85 eV. It stays above half of that from −1.78 to −0.48 eV, which reaches beyond those 1.5 eV. Within 1.5 eV of the Fermi level it is lowest (0.12) at +0.10 eV."]}, "run_times": {"this_property": ["Our DFT code, r²SCAN single point with density of states (11 atoms, 405 k-points, 2,048-point k-mesh for the density of states): 99 s on 16 vCPUs (AMD EPYC)."]}}